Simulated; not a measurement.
{"formula": "Ca4ScTa3N8", "space_group": "R-3m", "property": "orbital make-up of the electronic states", "method": {"name": "r²SCAN, with Löwdin's projections of the states", "program": "our DFT code", "known_error": "In our tests on 61 crystals, our DFT code and VASP agreed within 0.05 eV on a centre and 1 point on a share nine times in ten, but another choice of orbitals often changes a share by 10 to 60% of itself, and typically moves a centre by 0.1 eV, or by 0.3 for an early metal's d and 0.7 for a metal's p."}, "notes": ["Our DFT code projects the states on free atoms' orbitals, made orthogonal by Löwdin's method, and our own script averages over energy, so counts and shares are approximate.", "A shell's centre is the mean energy of the middle 80% of its filled states, over all its element's atoms, and its marks are the means around their 10% and 90% points. Its count includes its share of the bonds, so a formally empty shell has one too.", "What a shell has below the lowest energy that is counted, as in the 2s bands of N, O and F, is left out, so its count can be short.", "Energies are from the Fermi level, and states are counted down to −12 eV. A shell may have gaps between its marks, so its centre is a mean and needn't be a level. Weight in a distant band can pull a mark far out, and the centre too.", "Densities of states are of both spins, and are converged to about 5%, except beside narrow peaks and in dips. Those at the Fermi level are averaged over about 0.1 eV, so beside a steep edge they take in its tail.", "The rest of the states lies in shells that aren't named, such as most elements' outer s, or in no orbital, as between the atoms. Most metals' empty p shells aren't projected on, so their neighbours' counts and shares take in part of that weight.", "The empty d shell of Ca is projected on for the shares, and not for the counts.", "The d shells of Ca and Sc are wide enough to take in part of the neighbours' states, so their weight in the filled states and at the Fermi level can be too high.", "These states are calculated without spin–orbit coupling, which would split Ta 5d."], "structure": {"cell": {"a": 6.384, "c": 16.579}, "sites": [["Ca", "3a", 0, 0, 0], ["Ca", "9e", 0.5, 0, 0], ["Sc", "3b", 0, 0, 0.5], ["Ta", "9d", 0.5, 0, 0.5], ["N", "6c", 0, 0, 0.2375], ["N", "18h", 0.161, 0.839, 0.0967]], "relaxed_in": "r²SCAN", "starting_structure": "a calculated one from the Alexandria database"}, "values": {"filled_shells": {"Sc 3d": {"electrons_per_atom": 1.4, "centre_eV": -4.18, "lower_mark_eV": -6.0, "upper_mark_eV": -2.2}, "Ta 5d": {"electrons_per_atom": 2.9, "centre_eV": -4.94, "lower_mark_eV": -6.5, "upper_mark_eV": -1.4}, "N 2p": {"electrons_per_atom": 4.4, "centre_eV": -4.35, "lower_mark_eV": -6.1, "upper_mark_eV": -2.8}}, "states_at_the_fermi_level_per_eV_per_atom": 0.19, "mean_states_per_eV_per_atom_in_ranges_from_the_fermi_level": {"−1.5 to 0 eV": 0.083, "−0.3 to 0 eV": 0.16, "0 to 0.3 eV": 0.23, "0 to 1.5 eV": 0.31}, "shares_at_the_fermi_level_percent": {"Ta 5d": 52, "N 2p": 22, "Ca 3d": 18, "Sc 3d": 4, "the rest": 5}, "states_at_the_fermi_level_per_eV_per_atom_of_its_element": {"Ca 3d": 0.13, "Sc 3d": 0.11, "Ta 5d": 0.52, "N 2p": 0.081}}, "ground_state": {"method": "r²SCAN", "program": "our DFT code", "energy_above_hull_meV_per_atom": 19, "magnetic_order": "none"}, "notes_on_the_results": {"notes": ["Within 1.5 eV of the Fermi level the density of states, per eV and atom and averaged over about 0.1 eV, is highest (0.45) at +1.05 eV. Unaveraged, it is under 0.002, as in a gap or a very light band, from about −1.83 to −1.33 eV.", "The remaining notes are on the crystal's structure and ground state.", "The ground state's Fermi level lies about 1.3 eV above a gap of about 0.5 eV, with 2 electrons between them for every 16 atoms."]}, "run_times": {"this_property": ["Our DFT code, r²SCAN single point with density of states, 2 runs (16 atoms, 7×7×7 k-mesh, 13×13×13 k-mesh for the density of states): 25 to 26 s each on 16 vCPUs (AMD EPYC).", "Of these, the runs added for the analysis of the shells (methods run: r²SCAN) used 6.9 vCPU-minutes.", "Of these, the runs added for the analysis of the Fermi level (methods run: r²SCAN) used 6.7 vCPU-minutes.", "A calculation may also rest on runs that weren't added for it."]}}